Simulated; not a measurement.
{"material": "A monolayer of GeSe, of SnS's type, at +2% biaxial strain", "series": ["A monolayer of GeSe: the biaxial strain changes"], "method": "Plane-wave PAW DFT in VASP, with static nuclei and a dipole correction, for a free-standing layer. It's relaxed in r²SCAN+rVV10 at 600 eV and 10×10 k-points, and everything is relaxed again in each of r²SCAN, PBEsol and LDA. The strain is from each method's own relaxed lattice (positive is tensile), and is held. No larger cell was tried, so an antipolar or other form could lie lower. HSE06 gives single points on the r²SCAN+rVV10 structures, at 350 eV and 8×8 k-points. Levels are generalised Kohn–Sham ones, on the mesh and the lines of symmetry, or for HSE06 on its mesh and at the main method's edges and valleys. Spin–orbit coupling is left out unless it's named, and starts with spin were tried in r²SCAN+rVV10. The layer's type of structure is assumed, and it may never have been made in that form. The polar form is tested by shaking it and relaxing it again without symmetry, in one cell. A reversal is the same in every cell, on the polar form's lattice. Its path is a climbing-image elastic band without symmetry, by way of the lowest of several forms that lie midway between the polarities. Any other of those that lies under that band's top gets a band too, and the lowest top, to within 1%, is the barrier. It's tested for a lower way beside it, by its curvatures or, if it's a midway form, by a shake. HSE06's barrier is only the highest of its energies at the summits and wells of r²SCAN+rVV10's path, and not its own saddle's. Real layers switch by nuclei and moving walls, so the barrier gives no coercive field or Curie temperature. The FFT grids are set by hand, so that compared runs share them, and VASP warns wherever one is under its accurate size.", "definitions": "The layer has two puckered planes, in a rectangular cell of 4 atoms. Its polar shift is the metals' along x (armchair), against the chalcogens that they face across the layer. The polarisation is the dipole per area, from Berry phases on the straight way from no shift, and the effective charge is a metal's share of that dipole over the shift. The barrier is the top of the path over the polar form, with that form's lattice held.", "known_errors": ["Against measurements, r²SCAN+rVV10's mean absolute error, as a share of their mean, is 0.4% for lattice constants (16 values; 8% in changes between like cases, with 15 of 16 the right way; mark met); 21% for polar displacements in the types of NbOI₂ and CuInP₂S₆ (8 values, mostly too low; 33% in changes between like cases, with 5 of 5 the right way; mark missed); 5% for the metals' pairing in NbOI₂'s type (3 values, mostly too high; 16% in changes between like cases, with 3 of 3 the right way; mark met); and it's right on whether one cell is polar, antipolar or centred for 17 of 17 compounds (mark met). The marks are our own, and were set beforehand. Nearly all those measurements are of bulk crystals, and some at room temperature. They don't include the lattices of SnS, SnSe, GeS or GeSe, on which the methods differ far more.", "Polarisations and barriers weren't checked against measurements. In an early sample of these monolayers, r²SCAN+rVV10's barriers differ from the RPA's by 4.6% (4 cases, mostly above, and 8% at worst). A barrier depends steeply on the lattice. Repeats with other shakes and four times the search found no lower form, and moved the relaxed barriers by up to 0.2 meV a cell in SnS, GeSe and In₂Se₃, and 2.5 meV (0.9%) in CuInP₂S₆.", "In an early sample, Quantum ESPRESSO differs from VASP by 0.1% (2 cases, mostly below, and 0.8% at worst) in the polarisation, and 3.0% (2 cases, and 47% at worst) in the barrier. Each such percentage is the sum of the differences' sizes over the sum of the values'. A later case can differ by more than the sample's worst.", "Band edges and gaps weren't checked against measurements. These methods' gaps, HSE06's included, are usually under a free layer's quasiparticle gap."], "doubts": ["Some of these results are doubtful; see the notes after them."], "verdict": {"r²SCAN+rVV10": "The polar form is a local minimum.", "r²SCAN": "The polar form is a local minimum.", "PBEsol": "The polar form is a local minimum.", "LDA": "The polar form is a local minimum.", "methods_agree_on_whether_it_has_a_stable_polar_form": "yes", "lower_forms": "Another form, listed below or met on the path of reversal, lies under it by at least 53 meV a cell in r²SCAN+rVV10 and 27 meV a cell in r²SCAN."}, "form_relaxed_from_a_polar_start": {"r²SCAN+rVV10": {"lattice_A": [4.708, 3.848], "thickness_A": 2.59, "polar_shift_A": 0.636}, "r²SCAN": {"lattice_A": [4.848, 3.828], "thickness_A": 2.6, "polar_shift_A": 0.708}, "PBEsol": {"lattice_A": [4.152, 4.022], "thickness_A": 2.59, "polar_shift_A": 0.313}, "LDA": {"lattice_A": [4.106, 3.991], "thickness_A": 2.58, "polar_shift_A": 0.299}, "r²SCAN+rVV10_bonds_A": ["Ge: 1 Se at 2.52, 2 Se at 2.58, 2 Se at 3.56"], "tension_along_x_and_y_N_per_m": {"r²SCAN+rVV10": [0.67, 1.23], "r²SCAN": [0.57, 1.13], "PBEsol": [0.94, 1.44], "LDA": [1.06, 1.56]}, "polarisation_pC_per_m": {"r²SCAN+rVV10": 483.0, "r²SCAN": 500.0, "PBEsol": 312.0, "LDA": 312.0, "HSE06": 478.0}, "effective_charge_e": {"r²SCAN+rVV10": 4.3, "r²SCAN": 4.1, "PBEsol": 5.2, "LDA": 5.3, "HSE06": 4.2}, "gap_eV": {"r²SCAN+rVV10": 1.883, "r²SCAN": 1.988, "PBEsol": 1.056, "PBEsol with spin–orbit coupling": 1.047, "LDA": 1.012, "HSE06": 2.21}, "valence_and_conduction_edges_against_the_vacuum_above_eV": {"r²SCAN+rVV10": [-5.212, -3.329], "r²SCAN": [-5.279, -3.292], "PBEsol": [-4.638, -3.581], "PBEsol with spin–orbit coupling": [-4.631, -3.584], "LDA": [-4.756, -3.744], "HSE06": [-5.365, -3.155]}, "their_places": {"r²SCAN+rVV10": ["0.76 of the way from Γ to X", "0.76 of the way from Γ to X"], "PBEsol with spin–orbit coupling": ["0.79 of the way from Γ to X", "0.79 of the way from Γ to X"], "HSE06": ["0.75 of the way from Γ to X", "0.76 of the way from Γ to X"]}}, "other_forms'_energies_on_that_lattice_meV_per_cell": {"with no polar shift": {"r²SCAN+rVV10": 651.11, "r²SCAN": 836.08, "PBEsol": 62.51, "LDA": 56.95, "HSE06": 611.06}, "with the shift turned along y": {"r²SCAN+rVV10": 605.82, "r²SCAN": 777.71, "PBEsol": 36.97, "LDA": 31.99}, "with the cell's two metals shifted opposite ways": {"r²SCAN+rVV10": 217.4, "r²SCAN": 221.02, "PBEsol": 62.5, "LDA": "relaxes to no shift"}, "relaxed from a start with the two planes slid opposite ways, and the metals close together between the chalcogens": {"r²SCAN+rVV10": -52.97, "r²SCAN": -27.25, "PBEsol": 120.01, "LDA": 151.48}}, "reversal_with_the_lattice_held": {"barrier_meV_per_cell": {"r²SCAN+rVV10": 435.27, "r²SCAN": 544.08, "PBEsol": 36.97, "LDA": 31.99, "HSE06": 411.92}, "methods_agree_that_the_top_is_above_the_polar_form": "yes", "route": {"r²SCAN+rVV10": "By the form with the cell's two metals shifted opposite ways, with a top on each side of that.", "r²SCAN": "By the form with the cell's two metals shifted opposite ways, with a top on each side of that.", "PBEsol": "By the form with the shift turned along y, which is its top to within 0.5 meV.", "LDA": "By the form with the shift turned along y, which is its top to within 0.5 meV."}, "r²SCAN+rVV10_path": {"note": "The second half is the first one's image.", "distance_over_all_atoms_A": [0.0, 0.2, 0.45, 0.68, 1.06, 1.31], "energy_meV_per_cell": [0.0, 69.9, 315.9, 435.3, 247.1, 217.4], "polar_shift_A": [0.64, 0.55, 0.39, 0.23, 0.03, 0.0], "bonds_at_the_top_A": ["Ge: 1 Se at 2.47, 1 Se at 2.75, 1 Se at 2.90, 1 Se at 3.22, 1 Se at 3.35", "Ge: 1 Se at 2.49, 1 Se at 2.63, 1 Se at 2.64, 1 Se at 3.48, 1 Se at 3.49"], "largest_force_left_at_the_top_eV_per_A": 0.014}}, "r²SCAN+rVV10_structure_relaxed_from_a_polar_start": {"cell_A": [[4.7081, 0.0, 0.0], [0.0, 3.8478, 0.0], [0.0, 0.0, 17.0]], "fractional_positions": {"Ge": "0.1130 0.0000 0.5761; 0.6130 0.5000 0.4239", "Se": "0.4779 0.5000 0.5674; 0.9779 0.0000 0.4326"}}, "notes_on_the_results": {"doubts": ["In PBEsol and LDA the form with slid planes has little or no gap, so its energy depends more on the k-mesh."]}, "run_times": ["r²SCAN+rVV10 relaxation in VASP (4 atoms): 1,174 s on 32 vCPUs (Intel Xeon).", "r²SCAN+rVV10 relaxation in VASP, 8 runs (4 atoms): 215 to 1,437 s each on 16 vCPUs (AMD EPYC, Intel Xeon).", "r²SCAN+rVV10 single point and bands in VASP (4 atoms): 145 s on 32 vCPUs (Intel Xeon).", "r²SCAN+rVV10 elastic band in VASP, 2 runs (4 atoms): 1,055 to 1,905 s each on 32 vCPUs (AMD EPYC, Intel Xeon).", "r²SCAN+rVV10 Berry phases in VASP (4 atoms): 541 s on 32 vCPUs (Intel Xeon).", "r²SCAN relaxation in VASP, 8 runs (4 atoms): 378 to 1,136 s each on 16 vCPUs (AMD EPYC).", "r²SCAN single point and bands in VASP (4 atoms): 90 s on 32 vCPUs (AMD EPYC).", "r²SCAN elastic band in VASP, 3 runs (4 atoms): 449 to 1,840 s each on 32 vCPUs (AMD EPYC, Intel Xeon).", "r²SCAN Berry phases in VASP (4 atoms): 468 s on 32 vCPUs (AMD EPYC).", "PBEsol relaxation in VASP, 6 runs (4 atoms): 112 to 417 s each on 8 vCPUs (AMD EPYC, Intel Xeon).", "PBEsol single point and bands in VASP (4 atoms): 83 s on 16 vCPUs (Intel Xeon).", "PBEsol single point and bands with spin–orbit coupling in VASP (4 atoms): 224 s on 32 vCPUs (Intel Xeon).", "PBEsol relaxation in VASP, 2 runs (4 atoms): 288 to 311 s each on 16 vCPUs (Intel Xeon).", "PBEsol elastic band in VASP (4 atoms): 364 s on 32 vCPUs (AMD EPYC).", "PBEsol Berry phases in VASP (4 atoms): 264 s on 16 vCPUs (AMD EPYC).", "LDA relaxation in VASP, 6 runs (4 atoms): 151 to 406 s each on 8 vCPUs (AMD EPYC, Intel Xeon).", "LDA single point and bands in VASP (4 atoms): 61 s on 16 vCPUs (AMD EPYC).", "LDA relaxation in VASP, 2 runs (4 atoms): 285 to 303 s each on 16 vCPUs (AMD EPYC).", "LDA elastic band in VASP (4 atoms): 453 s on 32 vCPUs (AMD EPYC).", "LDA Berry phases in VASP (4 atoms): 276 s on 16 vCPUs (AMD EPYC).", "HSE06 single point in VASP, 4 runs (4 atoms): 393 to 838 s each on 32 vCPUs (AMD EPYC).", "r²SCAN+rVV10 single points with spin in VASP, 2 runs (4 atoms): 378 to 678 s each on 16 vCPUs (AMD EPYC, Intel Xeon).", "HSE06 Berry phases in VASP (4 atoms): 1,015 s on 16 vCPUs (Intel Xeon)."]}